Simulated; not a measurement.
{"formula": "BaSr3Zr4O12", "space_group": "Pm", "property": "surface energy and band edges", "of": {"face": "(1 0 0)", "terminations": ["2 O, with O at 0.93 Å beneath it as cut", "2 O, with O at 0.83 Å beneath it as cut"]}, "method": {"name": "r²SCAN on a slab", "program": "dft"}, "notes": ["The slab's two sides differ, so its energy and stress are their means, and any pair of numbers is in the order of the terminations.", "The slab is bare and stoichiometric. A learned potential (PET-OMat) chose its cut.", "The remaining notes are on the crystal's structure and ground state.", "The gap in r²SCAN is typically 20 to 30% too narrow, by our tests."], "caution": "Some of these results are doubtful; see the notes after them.", "structure": {"cell": {"a": 5.845, "b": 8.259, "c": 5.862, "beta": 90.18}, "sites": [["Ba", "1a", 0.0002, 0, 0.0014], ["Sr", "1a", 0.4896, 0, 0.4873], ["Sr", "1b", 0.4981, 0.5, 0.5337], ["Sr", "1b", 0.9905, 0.5, 0.0411], ["Zr", "2c", 0.4952, 0.2531, 0.0117], ["Zr", "2c", 0.9963, 0.2524, 0.5154], ["O", "1a", 0.5437, 0, 0.0366], ["O", "1a", 0.9279, 0, 0.5099], ["O", "1b", 0.064, 0.5, 0.5087], ["O", "1b", 0.4231, 0.5, 0.9853], ["O", "2c", 0.2226, 0.2294, 0.2386], ["O", "2c", 0.2803, 0.2126, 0.7285], ["O", "2c", 0.7212, 0.2909, 0.2878], ["O", "2c", 0.7764, 0.2862, 0.7926]], "relaxed_in": "r²SCAN", "starting_structure": "a calculated one from the Materials Project", "slab": {"atoms": 60, "thickness_A": 17.5, "surface_cell": {"a": 5.86, "b": 8.26, "gamma": 90.0}}}, "values": {"mean_surface_energy_J_per_m2": null, "ionisation_energy_eV": null, "electron_affinity_eV": null}, "ground_state": {"method": "r²SCAN", "program": "dft", "energy_above_hull_meV_per_atom": 9, "magnetic_order": "none"}, "notes_on_the_results": {"notes": ["As cut, the slab has an electric field inside, from a polar cut or from charge that passes between its sides, and it wasn't relaxed. Another termination of this face needn't have one. Such a field tilts a slab's levels, and makes its energy depend on its thickness. So its figures are unreliable, and none is given as a value.", "The cut breaks 8.3 Sr–O (2.54 to 2.85 Å), 8.3 Zr–O (2.09 to 2.10 Å) and 6.2 Ba–O (2.89 to 3.18 Å) bonds per nm², besides 6.2 Sr–O (3.25 to 3.29 Å) contacts, for the two new faces together."], "on_the_method": {"known_error": "None applies, since it gives no value."}}, "run_times": {"this_property": ["The learned potential PET-OMat, first guess at the structure, which DFT may not use (20 atoms): 9 s on 4 vCPUs (Intel Xeon).", "The learned potential PET-OMat, screening and relaxations of candidate slabs, 5 runs (at most 128 atoms): from 1.9 min (1 face) to 11 min (13 faces) on 16 vCPUs, summing to 20 min.", "r²SCAN single point, 4 runs (16 k-points, cell with vacuum): from 26 s (40 atoms) to 44 s (60 atoms) on 16 vCPUs (AMD EPYC), summing to 2.4 min.", "r²SCAN single point, 9 runs: from 15 s (20 atoms, 54 k-points) to 8.2 min (100 atoms, 9 k-points, cell with vacuum) on 4 vCPUs, summing to 19 min.", "r²SCAN relaxation in a fixed cell (40 atoms, 9 k-points, cell with vacuum, 6 steps): 68 s on 4 vCPUs (AMD EPYC 9R45).", "r²SCAN relaxation in a fixed cell, 2 runs (9 k-points, cell with vacuum): 35 s (60 atoms, 8 steps) and 46 s (40 atoms, 10 steps) on 16 vCPUs (AMD EPYC).", "r²SCAN single point with band energies, 2 runs (60 atoms, 16 k-points, bands at 38 k-points, cell with vacuum): 95 s to 1.8 min each on 16 vCPUs.", "r²SCAN single point with band energies (20 atoms, 24 k-points, bands at 1 k-point): 11 s on 4 vCPUs (AMD EPYC).", "HSE06 single point with band energies (20 atoms, 24 k-points, bands at 2 k-points): 47 s on 16 vCPUs (Intel Xeon).", "r²SCAN single point, 7 runs (cell with vacuum): from 18 s (40 atoms, 9 k-points) to 36 s (60 atoms, 12 k-points) on 16 vCPUs, summing to 3.2 min.", "r²SCAN single point (20 atoms, 60 k-points): 20 s on 4 vCPUs (AMD EPYC).", "HSE06 single point, 2 runs (40 atoms, 9 k-points, cell with vacuum): 52 to 56 s each on 16 vCPUs.", "r²SCAN relaxation in a fixed cell (60 atoms, 9 k-points, cell with vacuum, 8 steps): 53 s on 16 vCPUs (AMD EPYC).", "r²SCAN single point with band energies (20 atoms, 24 k-points, bands at 1 k-point): 10 s on 4 vCPUs (Intel Xeon 6975P-C).", "Together these used 10 vCPU-hours.", "These runs were for 10 cuts of its faces together."]}}